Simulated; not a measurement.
{"formula": "Tl2AgTaS4", "space_group": "P2_1/c", "property": "electric field gradients and quadrupole couplings", "method": {"name": "r²SCAN+rVV10", "program": "dft", "known_error": "In our tests on 74 crystals, 83 quadrupole couplings of various elements lay typically 10% from the measured ones, and within 25% four times in five, though small ones can be far off."}, "notes": ["The gradients are for atoms at rest. Vzz is the tensor's principal value of largest size. A coupling is the size of eQVzz/h, for the isotope's tabulated quadrupole moment Q (Stone, IAEA, INDC(NDS)-0833, 2021). A site's number counts its element's sites in the structure's order.", "Spin–orbit coupling is left out, which can move the gradients at and beside Tl and Ta. In our tests it moved some heavy elements' by next to nothing, and Bi's in Bi₂Se₃ by over half.", "We haven't compared a gradient at Tl1 and Tl2 with measurement, so the known error doesn't cover it.", "The remaining notes are on the crystal's structure and ground state.", "r²SCAN+rVV10 puts Cu's and Ag's filled d levels too high, so such a compound's gap is typically 0.6 to 1.1 eV too narrow, and can close."], "caution": "Some of these results are doubtful; see the notes after them.", "values": {"sites": {"Tl1": {"Vzz_1e21_V_per_m2": -6.78, "asymmetry": 0.65}, "Tl2": {"Vzz_1e21_V_per_m2": -6.99, "asymmetry": 0.87}, "Ag": {"Vzz_1e21_V_per_m2": -4.44, "asymmetry": 0.95}, "Ta": {"Vzz_1e21_V_per_m2": 7.54, "asymmetry": 0.24, "isotope": "181Ta", "quadrupole_coupling_size_MHz": 578, "highest_NQR_line_MHz": 123}, "S1": {"Vzz_1e21_V_per_m2": 4.58, "asymmetry": 0.19, "Vzz_axis": "at 83° to its shortest bond (to Ta)", "isotope": "33S", "quadrupole_coupling_size_MHz": 7.68, "highest_NQR_line_MHz": 3.86}, "S2": {"Vzz_1e21_V_per_m2": 4.38, "asymmetry": 0.23, "Vzz_axis": "towards a neighbouring Ag", "isotope": "33S", "quadrupole_coupling_size_MHz": 7.35, "highest_NQR_line_MHz": 3.71}, "S3": {"Vzz_1e21_V_per_m2": 2.23, "asymmetry": 0.34, "Vzz_axis": "towards a neighbouring Ag", "isotope": "33S", "quadrupole_coupling_size_MHz": 3.74, "highest_NQR_line_MHz": 1.91}, "S4": {"Vzz_1e21_V_per_m2": 3.56, "asymmetry": 0.41, "Vzz_axis": "at 82° to its shortest bond (to Ta)", "isotope": "33S", "quadrupole_coupling_size_MHz": 5.98, "highest_NQR_line_MHz": 3.07}}}, "structure": {"cell": {"a": 7.923, "b": 10.413, "c": 12.715, "beta": 127.73}, "sites": [["Tl", "4e", 0.0979, 0.2261, 0.4916], ["Tl", "4e", 0.1577, 0.5037, 0.7705], ["Ag", "4e", 0.4033, 0.51, 0.2819], ["Ta", "4e", 0.4274, 0.7263, 0.5452], ["S", "4e", 0.2169, 0.5691, 0.5332], ["S", "4e", 0.2189, 0.191, 0.7817], ["S", "4e", 0.3122, 0.5778, 0.06], ["S", "4e", 0.385, 0.7363, 0.3521]], "relaxed_in": "r²SCAN+rVV10", "starting_structure": "a measured one from the Crystallography Open Database"}, "ground_state": {"method": "r²SCAN+rVV10", "program": "dft", "energy_above_hull_meV_per_atom": 0, "magnetic_order": "none"}, "notes_on_the_results": {"notes": ["By Löwdin's projections, S1's p orbital along the axis of Vzz holds 1.52 electrons, and the two across it 1.54 each on average; S2's p orbital along the axis of Vzz holds 1.53 electrons, and the two across it 1.54 each on average; S4's p orbital along the axis of Vzz holds 1.54 electrons, and the two across it 1.55 each on average. These counts move charge from anions to cations, so they compare only between sites with like neighbours, and to about 0.03 electron. In our tests an imbalance of under 0.2 electron followed the gradient poorly.", "Where the asymmetry is near 1, Vzz's sign and axis say little."]}, "run_times": {"this_property": ["r²SCAN+rVV10 single point with electric field gradients (32 atoms, 54 k-points): 35 s on 16 vCPUs (AMD EPYC).", "r²SCAN+rVV10 single point (32 atoms, 54 k-points): 43 s on 16 vCPUs (AMD EPYC).", "Together these used 21 vCPU-minutes."]}}